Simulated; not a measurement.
{"property": "formation energy and charge levels of a defect in a 2D semiconductor or insulator", "host": "monolayer PtSe₂ (1T)", "formula": "PtSe2", "defect": "an adatom of C", "symbol": "C_ad", "series": ["Adatoms on monolayer PtSe₂, with what is put in changing", "Monolayers with C as an adatom, with the host changing"], "method": "Plane-wave PAW DFT in our DFT code, on a free-standing monolayer that repeats only in its plane, with no symmetry and no vibrations. r²SCAN+rVV10 made 114 rough relaxations in a cell of 36 sites at one k-point, from different sites, remade bonds, random moves and net spins, and from the lowest neutral shapes among 120 relaxations in the learned potential PET-MAD and in another. r²SCAN+rVV10 relaxed the lowest few at each charge in the main cell of 75 sites at Γ, and HSE06, which has no dispersion here, relaxed the lowest few of those, and each charge's shape at the next. r²SCAN+rVV10 also tried HSE06's lowest. rev-vdW-DF2 relaxed only r²SCAN+rVV10's lowest, or failing that HSE06's. Each of these three functionals has its own lattice, which is held. Forces were brought under 0.025 eV/Å. The charges from −2 to +2 were tried. The screened hybrid is a single point on HSE06's structure. It is r²SCAN with a share of exact exchange that follows the sheet's calculated screening, from 6% at short range to 100% at long range. Spin–orbit coupling is only in the values that name it, which are single points with any moment along the normal. Each listed charge's lowest state in the main cell was tested by our DFT code's search for lower electronic states. A charged cell is corrected to a lone defect by our own form of the dielectric-slab correction (after Komsa and others, Phys. Rev. X 4, 031044), with r²SCAN+rVV10's static polarisabilities and the far atoms' potentials.", "lab_check_and_known_error": "This kind missed its lab check for levels, sites and ionisation energies, and passed it for the type of doping. The levels were measured by tunnelling in Mo and W dichalcogenides on substrates, while these sheets are free, and are themselves uncertain by 0.1 to 0.35 eV. With spin–orbit shifts added, HSE06's one-electron levels missed 21 measured depths by 0.30 eV on average (14% of the gap, against a mark of 10%), mostly by being shallower, and ordered 87% of clearly different pairs rightly. Its charge transition levels missed 12 by 0.29 eV (15%), the screened hybrid's by 0.27 (14%), and both ordered only 55% rightly. HSE06 had the measured type of doping in 24 of 26 cases, and the site, shape or spin in 10 of 14, some of them measured on thicker crystals, and two hosts' ionisation energies missed by 3% on average. Before doubtful measurements were set aside those were 25 of 29, 10 of 15 and, for three hosts, 6%. No formation energy was checked against a measurement. In r²SCAN+rVV10, and mostly in Mo and W dichalcogenides, a cell about twice as large moved formation energies and levels by 0.02 eV on average (under 1% of the mean energy or gap), though a shallow carrier's can move by 0.2. In that functional VASP repeated 49 formation energies to 0.02 eV on average (0.7% of their mean size), and 99 levels to under 0.01 eV (0.3% of the gap). In 59 cases from across this kind, a search with three times the starts found an HSE06 state that was over 0.1 eV lower (4% of a typical gap) at 10 of 195 charges, by up to 0.85 eV, though at none in a Mo or W dichalcogenide.", "definitions": "A defect counts as named while its guests stay near their sites and no other atom leaves its own by most of a bond. Other defects of the same atoms, such as swaps, weren't searched in full. Charge transition levels are thermodynamic, between the lowest shapes and spins found at each charge, and include the weakly screened energy of charging a sheet in vacuum. Of the band gaps, only the screened hybrid's and G₀W₀'s have that energy too, so a level just beyond another method's edge (a negative depth) can be inside a free sheet's gap. The screened hybrid's depths can be a few tenths of an eV too large, as its gap is mostly wider than G₀W₀'s and lacks spin–orbit coupling. A substrate or a dielectric would narrow the gap, and make donors and acceptors shallower. A carrier spreads over the cell if its mean weight on the outer half of the atoms is over 60% of that on all. A charge that is only such a carrier isn't counted, and a method that doesn't hold a charge has no value for its levels. A defect that is positive at mid-gap acts as a donor, and one that is negative as an acceptor, while a neutral one may still be a deep trap. There two charges are given where a level lies within 0.1 eV, and a neutral defect's spread carrier counts as given up. The screening length is 2π times the in-plane polarisability. One-electron levels are Kohn–Sham eigenvalues above that method's valence band, aligned by the far atoms with no charge correction. They're among the ten bands on either side of the last filled one, less those that spread over the cell. Without spin or spin–orbit coupling each holds two electrons. HSE06's solid reservoirs have r²SCAN+rVV10's cells, which are scaled to its own minimum unless they hold layers, chains or molecules. In a limit that is rich in one of the host's elements, the monolayer sets the other's, and no further compound is considered. A method in which the monolayer is unstable against its elements has no such limits. Heights count from the bent sheet, and nearest atoms are in Å from the defect's middle, with z along the normal. Moments are Hirshfeld's. A small v is a vacancy.", "notes": ["HSE06 suits metals poorly, so its formation energies that rest on metallic Pt are less sure, though the levels don't rest on that. In HSE06, r²SCAN+rVV10 and rev-vdW-DF2 that metal has a cohesion of about 4.9, 6.1 and 5.9 eV an atom.", "In HSE06 and r²SCAN+rVV10 neutral C_ad is metastable, since the same atoms are lower as another defect, which is described at the end. No barrier between them was calculated, and no other neutral value is of that form.", "C_ad(+2) fits the model of its charge poorly, so its correction is less sure.", "In HSE06 the level to the charge -2 lies well inside the conduction band, and isn't listed."], "host_values": {"lattice_constants_Å": {"HSE06": [3.692], "r²SCAN+rVV10": [3.684], "rev-vdW-DF2": [3.719]}, "bonds_in_HSE06_Å": {"Pt–Se": [2.5]}, "band_gap_eV": {"HSE06": 1.98, "screened hybrid": 2.47, "r²SCAN+rVV10": 1.57, "rev-vdW-DF2": 1.3, "r²SCAN+rVV10 with spin–orbit coupling": 1.4, "G₀W₀ from r²SCAN, on HSE06's structure": 2.35}, "valence_band_from_the_vacuum_eV": {"HSE06": -6.13, "screened hybrid": -6.44, "r²SCAN+rVV10": -5.95, "rev-vdW-DF2": -5.86, "r²SCAN+rVV10 with spin–orbit coupling": -5.75}, "static_screening_length_in_r²SCAN+rVV10_Å": 45.9, "formation_energy_eV_per_formula_unit": {"HSE06": -1.55, "r²SCAN+rVV10": -1.06, "rev-vdW-DF2": -0.88}}, "formation_energy_when_neutral_eV": {"caution": "Some of these results are doubtful; see the notes after them.", "from graphite": {"HSE06": 4.48, "r²SCAN+rVV10": 4.3, "rev-vdW-DF2": 4.04}, "notes_on_the_results": {"caution": ["The defect overlaps its images, so this value depends on the cell's size. In r²SCAN+rVV10 it moves by +0.20 eV from Γ to the zone's boundary. At the charge 0 the same atoms were 1.1 eV lower as another defect, in HSE06, which isn't counted."]}}, "energy_released_as_the_free_neutral_atom_joins_the_sheet_eV": {"HSE06": 3.21, "r²SCAN+rVV10": 3.41, "rev-vdW-DF2": 3.78}, "charge_with_the_Fermi_level_at_mid_gap": {"HSE06": "0", "screened hybrid": "0", "r²SCAN+rVV10": "0", "rev-vdW-DF2": "0"}, "charges_stable_within_the_gap": {"HSE06": [1, 0, -1], "screened hybrid": [1, 0, -1]}, "charge_transition_levels": [{"transition": "(+2/+1)", "caution": "Some of these results are doubtful; see the notes after them.", "from_the_vacuum_eV": {"HSE06": -6.46, "screened hybrid": -6.52, "r²SCAN+rVV10": -6.49, "rev-vdW-DF2": -6.36, "r²SCAN+rVV10 with spin–orbit coupling": -6.49}, "above_the_valence_band_eV": {"HSE06": -0.33, "screened hybrid": -0.08, "r²SCAN+rVV10": -0.54, "rev-vdW-DF2": -0.5, "r²SCAN+rVV10 with spin–orbit coupling": -0.74}, "below_the_conduction_band_eV": {"HSE06": 2.31, "screened hybrid": 2.55, "r²SCAN+rVV10": 2.11, "rev-vdW-DF2": 1.81, "r²SCAN+rVV10 with spin–orbit coupling": 2.14}, "notes_on_the_results": {"caution": ["At the charge +1 the same atoms were 0.5 eV lower as another defect, in r²SCAN+rVV10's rough search, which isn't counted."]}}, {"transition": "(+1/0)", "caution": "Some of these results are doubtful; see the notes after them.", "from_the_vacuum_eV": {"HSE06": -5.57, "screened hybrid": -5.59, "r²SCAN+rVV10": -5.61, "rev-vdW-DF2": -5.73, "r²SCAN+rVV10 with spin–orbit coupling": -5.61}, "above_the_valence_band_eV": {"HSE06": 0.57, "screened hybrid": 0.85, "r²SCAN+rVV10": 0.34, "rev-vdW-DF2": 0.13, "r²SCAN+rVV10 with spin–orbit coupling": 0.14}, "below_the_conduction_band_eV": {"HSE06": 1.41, "screened hybrid": 1.62, "r²SCAN+rVV10": 1.23, "rev-vdW-DF2": 1.17, "r²SCAN+rVV10 with spin–orbit coupling": 1.25}, "notes_on_the_results": {"caution": ["At the charge +1 the same atoms were 0.5 eV lower as another defect, in r²SCAN+rVV10's rough search, which isn't counted. At the charge 0 the same atoms were 1.1 eV lower as another defect, in HSE06, which isn't counted."]}}, {"transition": "(0/-1)", "caution": "Some of these results are doubtful; see the notes after them.", "from_the_vacuum_eV": {"HSE06": -4.48, "screened hybrid": -4.5, "r²SCAN+rVV10": -4.46, "rev-vdW-DF2": -4.47, "r²SCAN+rVV10 with spin–orbit coupling": -4.44}, "above_the_valence_band_eV": {"HSE06": 1.65, "screened hybrid": 1.94, "r²SCAN+rVV10": 1.49, "rev-vdW-DF2": 1.39, "r²SCAN+rVV10 with spin–orbit coupling": 1.31}, "below_the_conduction_band_eV": {"HSE06": 0.33, "screened hybrid": 0.54, "r²SCAN+rVV10": 0.09, "rev-vdW-DF2": -0.09, "r²SCAN+rVV10 with spin–orbit coupling": 0.08}, "notes_on_the_results": {"caution": ["At the charge 0 the same atoms were 1.1 eV lower as another defect, in HSE06, which isn't counted. At the charge -1 the same atoms were 1.0 eV lower as another defect, in HSE06, which isn't counted."]}}], "agreement_of_the_methods": "HSE06, r²SCAN+rVV10 and rev-vdW-DF2 agree on the sign of the formation energy from the elements, and span 0.44 eV, or 10% of the largest. HSE06, screened hybrid, r²SCAN+rVV10 and rev-vdW-DF2 agree on its charge at mid-gap. From the vacuum, the 4 functionals' (+2/+1) levels span 0.16 eV, or 8% of HSE06's gap. From the vacuum, the 4 functionals' (+1/0) levels span 0.16 eV, or 8% of HSE06's gap. From the vacuum, the 4 functionals' (0/-1) levels span 0.04 eV, or 2% of HSE06's gap.", "states": [{"charge": 2, "method": "HSE06", "net_spin_μB": 0, "structure": "One Se lies 0.81 Å outwards and 0.83 Å sideways from a site of Se, with 1 C at 1.81 Å and 2 Pt at 2.76 and 2.84 Å. From it, that site's other neighbours are 1 Pt at 3.74 Å. One C lies 0.08 Å beyond the sheet's outer plane of atoms, in a hollow, with 2 Se at 1.81 and 1.83 Å and 1 Pt at 1.94 Å. Of the host's atoms, these have drawn apart: Pt–Se from 2.50 to 3.43 Å. The sheet bends by 0.2 Å across the cell.", "Bader_charges_e": ["Se +0.28", "C -0.58"], "one_electron_levels_in_the_gap_eV": {"HSE06": ["1.18: empty, 51% on Se, 31% on Pt, 18% on C", "1.31: empty, 58% on Se, 39% on Pt", "1.65: empty, 61% on Se, 36% on Pt", "1.89: empty, 61% on Se, 38% on Pt"], "r²SCAN+rVV10 with spin–orbit coupling": ["0.56 (×2): empty", "0.71 (×2): empty", "1.00 (×2): empty", "1.25 (×2): empty"]}, "charge_correction_eV": 2.97, "nearest_atoms": ["Se 0.08 0.37 2.19", "C 0.48 -1.26 1.50", "Se 1.69 -2.55 1.93", "Pt -0.73 -1.09 0.00", "Pt 1.33 1.91 0.16", "Pt -2.45 1.92 -0.08", "Se 1.33 -0.19 -1.17", "Pt 3.18 -1.25 0.22", "Se -2.55 -2.22 1.27", "Se -0.49 2.95 -1.22", "Se 3.22 0.93 1.44", "Se -0.48 -3.28 -1.08", "Pt 1.31 -4.41 0.27", "Se -2.53 -0.13 -1.49", "Se -2.40 3.99 1.31", "Se 1.29 4.07 1.40", "Se -4.29 0.88 1.20"]}, {"charge": 1, "method": "HSE06", "net_spin_μB": 1, "structure": "One C lies 0.15 Å beyond the sheet's outer plane of atoms, in a hollow, with 2 Se at 1.85 Å and 1 Pt at 1.96 Å. Of the host's atoms, these have drawn apart: Pt–Se from 2.50 to 3.38 Å and Pt–Se from 2.50 to 3.39 Å. The sheet bends by 0.2 Å across the cell.", "largest_moments_μB": ["C 0.49", "Se 0.09", "Se 0.09", "Pt 0.07", "Pt 0.06", "Pt 0.05"], "Bader_charges_e": ["C -0.59"], "one_electron_levels_in_the_gap_eV": {"HSE06": ["0.23: up, filled, 62% on Se, 19% on C, 19% on Pt", "1.41: up, empty, 58% on Se, 41% on Pt", "1.87: up, empty, 62% on Se, 37% on Pt", "1.41: down, empty, 58% on Se, 41% on Pt", "1.58: down, empty, 47% on Se, 32% on Pt, 21% on C", "1.89: down, empty, 62% on Se, 37% on Pt"], "r²SCAN+rVV10 with spin–orbit coupling": ["0.09: filled", "0.81 (×2): empty", "0.99: empty", "1.23 (×2): empty"]}, "charge_correction_eV": 0.74, "nearest_atoms": ["C 0.00 0.00 1.59", "Se 1.43 -1.15 1.83", "Se -0.40 1.79 1.92", "Pt -1.09 0.16 -0.03", "Se -2.89 -0.97 1.25", "Se 1.01 1.05 -1.14", "Pt 2.92 0.00 0.17", "Se -0.80 -2.02 -1.10", "Pt 1.01 -3.12 0.26", "Pt 1.06 3.14 0.22", "Se 2.98 2.15 1.43"], "next_states_found": [{"higher_by_eV": {"HSE06": 0.26}, "net_spin_μB": 1, "structure": "One C lies 1.15 Å from the sheet's middle plane, bridging two atoms, with 1 Se at 1.76 Å and 2 Pt at 1.94 and 2.42 Å. Of the host's atoms, these have drawn apart: Pt–Se from 2.50 to 3.48 Å. The sheet bends by 0.2 Å across the cell."}]}, {"charge": 0, "method": "HSE06", "net_spin_μB": 0, "structure": "One C lies 0.10 Å beyond the sheet's outer plane of atoms, bridging two atoms, with 1 Se at 1.79 Å and 1 Pt at 1.97 Å. Of the host's atoms, these have drawn apart: Pt–Se from 2.50 to 3.33 Å. The sheet bends by 0.1 Å across the cell.", "Bader_charges_e": ["C -0.46"], "one_electron_levels_in_the_gap_eV": {"HSE06": ["0.14: filled, 57% on Se, 25% on C, 17% on Pt", "1.87: empty, 60% on Se, 38% on Pt"], "r²SCAN+rVV10 with spin–orbit coupling": ["0.05 (×2): filled", "1.20 (×2): empty"]}, "nearest_atoms": ["C 0.00 0.00 1.50", "Se 1.76 -0.06 1.83", "Pt -0.85 1.16 0.15", "Pt 1.14 -2.02 0.22", "Se -2.75 0.13 1.34", "Se -0.70 -0.97 -1.15", "Se -0.77 -3.08 1.43", "Se -0.80 3.33 1.39", "Se 1.12 2.14 -1.05", "Pt 3.08 1.18 0.17", "Pt -2.60 -2.02 0.07"], "next_states_found": [{"higher_by_eV": {"HSE06": 0.12}, "net_spin_μB": 0, "structure": "One C lies 0.21 Å beyond the sheet's outer plane of atoms, in a hollow, with 2 Se at 1.85 Å and 1 Pt at 1.96 Å. Of the host's atoms, these have drawn apart: Pt–Se from 2.50 to 3.38 Å and Pt–Se from 2.50 to 3.48 Å. The sheet bends by 0.3 Å across the cell. Its moments are opposed (a broken-symmetry state), so this isn't a true gap between multiplets."}, {"higher_by_eV": {"HSE06": 0.12}, "net_spin_μB": 2, "structure": "One C lies 0.21 Å beyond the sheet's outer plane of atoms, in a hollow, with 2 Se at 1.85 Å and 1 Pt at 1.96 Å. Of the host's atoms, these have drawn apart: Pt–Se from 2.50 to 3.38 Å and Pt–Se from 2.50 to 3.47 Å. The sheet bends by 0.3 Å across the cell."}]}, {"charge": -1, "method": "HSE06", "net_spin_μB": 1, "structure": "One C lies 0.36 Å beyond the sheet's outer plane of atoms, in a hollow, with 2 Se at 1.85 Å and 1 Pt at 2.01 Å. Of the host's atoms, these have drawn apart: Pt–Se from 2.50 to 3.31 Å and Pt–Se from 2.50 to 3.48 Å. The sheet bends by 0.2 Å across the cell.", "largest_moments_μB": ["Pt 0.38", "Se 0.37"], "Bader_charges_e": ["C -0.68"], "one_electron_levels_in_the_gap_eV": {"HSE06": ["0.61: up, filled, 58% on Se, 33% on Pt, 9% on C", "0.76: up, filled, 54% on Se, 26% on Pt, 20% on C", "0.09: down, filled, 77% on Se, 19% on Pt, 5% on C", "0.72: down, filled, 48% on Se, 28% on C, 24% on Pt", "1.88: down, empty, 57% on Se, 42% on Pt"], "r²SCAN+rVV10 with spin–orbit coupling": ["0.03: filled", "0.50 (×2): filled", "0.65: filled", "1.27: empty"]}, "charge_correction_eV": 0.75, "nearest_atoms": ["C 0.00 0.00 1.77", "Se 1.54 -1.01 1.78", "Se -0.30 1.82 1.90", "Pt -0.98 0.24 0.03", "Se -2.81 -0.84 1.27", "Se 1.07 1.15 -1.09", "Pt 3.02 0.12 0.13", "Se -0.73 -1.92 -1.08", "Pt 1.10 -2.99 0.27", "Pt 1.13 3.24 0.24", "Se 3.08 2.25 1.41"], "next_states_found": [{"higher_by_eV": {"HSE06": 0.29}, "net_spin_μB": 1, "structure": "One Se lies 0.94 Å outwards and 1.04 Å sideways from a site of Se, with 1 C at 1.83 Å and 1 Pt at 2.65 Å. From it, that site's other neighbours are 2 Pt at 3.10 and 4.02 Å. One C lies 0.14 Å beyond the sheet's outer plane of atoms, in a hollow, with 2 Se at 1.83 and 1.88 Å and 1 Pt at 1.96 Å. Of the host's atoms, these have drawn apart: Pt–Se from 2.50 to 3.38 Å. The sheet bends by 0.2 Å across the cell. Its moments are opposed (a broken-symmetry state), so this isn't a true gap between multiplets."}, {"higher_by_eV": {"HSE06": 0.36}, "net_spin_μB": 3, "structure": "One Se lies 0.84 Å outwards and 0.89 Å sideways from a site of Se, with 1 C at 1.84 Å and 2 Pt at 2.64 and 2.99 Å. From it, that site's other neighbours are 1 Pt at 3.83 Å. One C lies 0.13 Å beyond the sheet's outer plane of atoms, in a hollow, with 2 Se at 1.84 and 1.86 Å and 1 Pt at 1.94 Å. Of the host's atoms, these have drawn apart: Pt–Se from 2.50 to 3.36 Å. The sheet bends by 0.2 Å across the cell."}]}], "lowest_neutral_shapes_of_the_search": [{"method": "r²SCAN+rVV10, roughly, in the small cell", "above_the_lowest_eV": 0.0, "net_spin_μB": 0, "structure": "One C lies 0.11 Å beyond the sheet's outer plane of atoms, bridging two atoms, with 1 Se at 1.80 Å and 1 Pt at 1.96 Å. Of the host's atoms, these have drawn apart: Pt–Se from 2.51 to 3.32 Å."}, {"method": "r²SCAN+rVV10, roughly, in the small cell", "above_the_lowest_eV": 0.19, "net_spin_μB": 2, "structure": "One C lies 0.17 Å beyond the sheet's outer plane of atoms, in a hollow, with 2 Se at 1.85 and 1.87 Å and 1 Pt at 1.96 Å. Of the host's atoms, these have drawn apart: Pt–Se from 2.51 to 3.37 Å and Pt–Se from 2.51 to 3.38 Å. The sheet bends by 0.1 Å across the cell."}, {"method": "r²SCAN+rVV10, roughly, in the small cell", "above_the_lowest_eV": 1.01, "net_spin_μB": 0, "structure": "One C lies 0.67 Å beyond the sheet's outer plane of atoms, in a hollow, with 2 Se at 1.89 Å and 1 Pt at 2.14 Å."}], "the_same_neutral_atoms_as_another_defect": {"lower_by_eV": {"HSE06": 1.09, "r²SCAN+rVV10": 1.09}, "method": "HSE06", "net_spin_μB": 0, "structure": "One Se lies 0.94 Å outwards and 0.64 Å sideways from a site of Se, with 1 C at 1.81 Å and 1 Pt at 2.60 Å. From it, that site's other neighbours are 2 Pt at 3.38 Å. One C lies 0.49 Å inwards and 0.43 Å sideways from a site of Se, with 1 Se at 1.81 Å and 2 Pt at 2.05 Å."}, "run_times": ["r²SCAN+rVV10 single point in our DFT code (36 atoms): 16 s on 4 vCPUs (AMD EPYC).", "r²SCAN+rVV10 rough relaxations of the search, up to eight in turn, in our DFT code, 24 runs (37 atoms): 33 to 1,292 s each on 4 vCPUs (AMD EPYC, Intel Xeon).", "relaxations with a learned potential, and not DFT (37 atoms): 15 s on one shared H100.", "relaxations with the learned potential PET-MAD, and not DFT (37 atoms): 103 s on 16 vCPUs (Intel Xeon).", "r²SCAN+rVV10 single point in our DFT code, 7 runs (75 to 76 atoms): 32 to 159 s each on 16 vCPUs (AMD EPYC, Intel Xeon).", "r²SCAN+rVV10 relaxation in our DFT code, 15 runs (76 atoms): 98 to 304 s each on 16 vCPUs (AMD EPYC, Intel Xeon).", "HSE06 single point in our DFT code (75 atoms): 15 s on one H200.", "HSE06 relaxation in our DFT code, 19 runs (76 atoms): 11 to 21 s each on one H200.", "r²SCAN+rVV10 search for a lower electronic state in our DFT code, 7 runs (76 atoms): 160 to 624 s each on 16 vCPUs (AMD EPYC, Intel Xeon).", "HSE06 search for a lower electronic state in our DFT code, 6 runs (76 atoms): 23 to 34 s each on one H200.", "screened hybrid single point in our DFT code (75 atoms): 23 s on one H200.", "screened hybrid single point with a search for a lower electronic state in our DFT code, 5 runs (76 atoms): 35 to 112 s each on one H200.", "rev-vdW-DF2 single point in our DFT code (75 atoms): 21 s on 16 vCPUs (AMD EPYC).", "rev-vdW-DF2 relaxation with a search for a lower electronic state in our DFT code, 5 runs (76 atoms): 58 to 347 s each on 16 vCPUs (AMD EPYC, Intel Xeon).", "r²SCAN+rVV10 spin–orbit single point in our DFT code (75 atoms): 12 s on one H100.", "r²SCAN+rVV10 spin–orbit single point with a search for a lower electronic state in our DFT code, 5 runs (76 atoms): 16 to 29 s each on one H200."]}